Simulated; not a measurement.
{"material": "amorphous Ca₂Sm₂O₅ on GaN", "family": "amorphous insulators on GaN and silicon carbide", "design": {"channel": "GaN", "host": "Ca", "guest": "Sm", "share": 0.5, "nitrogen": 0}, "what": "one cell of amorphous Ca₂Sm₂O₅", "formula": "Ca22Sm22O55", "method": "Quenched from the melt with the learned potential PET-MAD, which also gave the vibrations, and relaxed with its cell in r²SCAN (our DFT code). The gap with vibrations is from one snapshot, so its difference from the gap at rest is noisy. A gap is at Γ. It passes over one filled level for every 20 anions, and up to as many empty ones that are spread over fewer than ten atoms. The optical permittivity is from r²SCAN in VASP.", "check_against_measurements": {"summary": "Barriers for holes were compared with 18 photoemission values from three groups, mostly of simple oxides on GaN. A change of insulator within one group's values was 0.63 eV off, against 1.03 eV for predicting no change, but among the metal oxides alone it was hardly better than predicting no change. Barriers for electrons failed the same check (1.6 eV off, no better than no change), and oxynitrides, the interface's own dipole and the other properties are unchecked.", "properties": {"barrier for holes": {"bar": "missed, with an error in a change of 0.63 eV, where 0.5 was allowed and predicting no change gives 1.03", "least_change_taken_as_resolved": "0.65 eV"}}, "failed": {"barrier for electrons": "an error in a change of 1.63 eV, against a bar of 0.50 and 1.60 for predicting no change"}}, "known_limit": "Against 12 measured cases on GaN and SiC, ten of this method's conduction edges were within about 0.8 eV, as often high as low. MgO's was about 3 eV too low, and that of an oxide of Al and Ti 1.5 eV too high. So a change in the barrier for electrons between insulators was no better than predicting none. Where our DFT code holds a lanthanide's 4f shell in the core, it uses pslibrary's PAW files with an added f projector. That projector was set by agreement with VASP, so a repeat in VASP isn't wholly independent.", "caveats": ["The learned potential treated Sm as Y. DFT has Sm with its 4f shell in the core, so the edges leave out any 4f levels.", "By our own rule, a cell is partly crystallised if its cations' strongest Bragg peak is over half a perfect crystal's. Glassy ones have 0.15 to 0.4 of it, and some lie between.", "The hybrid's gaps of these glasses can miss those of real films by about 2 eV either way. Silica's is 9.9 eV against a measured 8.9 (Afanas'ev and Stesmans, 2000), and MgO's barriers on GaN are 2.3 eV for holes and 0.1 for electrons, against a measured 1.2 and 2.8 (Supardan and colleagues, 2019)."], "quench_ps": 13.8, "partly_crystallised": false, "density_g_cm3": 5.055, "optical_permittivity_zz": 3.6, "gap_ev": {"r2scan": 3.232, "hse06": 4.186, "dielectric_dependent_pbe0": 5.15, "dielectric_dependent_pbe0_with_vibrations": 4.839}, "cations": {"Ca": {"anions_around": 5.045, "median_bond_angstrom": 2.324}, "Sm": {"anions_around": 5.591, "median_bond_angstrom": 2.319}}, "largest_force_left_ev_angstrom": 0.339, "structure_from_learned_potential": {"lattice_angstrom": [[11.792, 0.0, 0.0], [0.0, 11.792, 0.0], [0.0, 0.0, 11.792]], "sites_fractional": [["O", 0.1692, 0.3206, 0.2661], ["Ca", 0.0186, 0.3566, 0.9507], ["Ca", 0.6287, 0.7823, 0.8493], ["Ca", 0.3774, 0.7345, 0.4492], ["O", 0.6608, 0.4538, 0.0176], ["O", 0.7043, 0.7131, 0.0186], ["Sm", 0.0883, 0.4101, 0.402], ["Ca", 0.3226, 0.1521, 0.5134], ["Ca", 0.5394, 0.595, 0.0073], ["Sm", 0.096, 0.1541, 0.3066], ["O", 0.079, 0.9975, 0.6973], ["O", 0.5215, 0.6386, 0.1875], ["Ca", 0.5873, 0.4843, 0.6417], ["Sm", 0.2376, 0.146, 0.8405], ["O", 0.7199, 0.2579, 0.3335], ["O", 0.3597, 0.531, 0.0221], ["O", 0.4502, 0.3032, 0.5354], ["O", 0.614, 0.0964, 0.5756], ["Ca", 0.3665, 0.5292, 0.2191], ["O", 0.9465, 0.4723, 0.6003], ["Sm", 0.7905, 0.1031, 0.2238], ["Ca", 0.3095, 0.2628, 0.1369], ["O", 0.6149, 0.1495, 0.8353], ["O", 0.8721, 0.7219, 0.817], ["O", 0.4772, 0.9232, 0.1085], ["Sm", 0.0421, 0.816, 0.8011], ["O", 0.3781, 0.5006, 0.7041], ["Sm", 0.7526, 0.7107, 0.6484], ["O", 0.3328, 0.8301, 0.6051], ["Ca", 0.2938, 0.6953, 0.7407], ["O", 0.6618, 0.5922, 0.7819], ["O", 0.9871, 0.9359, 0.9406], ["Sm", 0.3542, 0.961, 0.2501], ["O", 0.2196, 0.8742, 0.1364], ["Sm", 0.0109, 0.6505, 0.5199], ["O", 0.4532, 0.0602, 0.386], ["O", 0.1145, 0.739, 0.6487], ["Ca", 0.7166, 0.0262, 0.7278], ["O", 0.9492, 0.5331, 0.0314], ["Sm", 0.1657, 0.8894, 0.5349], ["O", 0.1925, 0.6018, 0.2089], ["Sm", 0.8683, 0.3334, 0.6949], ["Sm", 0.6115, 0.6241, 0.3584], ["O", 0.5293, 0.8099, 0.3617], ["Sm", 0.3315, 0.4334, 0.8789], ["O", 0.9509, 0.5304, 0.3698], ["Ca", 0.8723, 0.8482, 0.3541], ["O", 0.4427, 0.7849, 0.8437], ["O", 0.9724, 0.0738, 0.2005], ["Ca", 0.6103, 0.0418, 0.0036], ["O", 0.7543, 0.0066, 0.3857], ["O", 0.2368, 0.099, 0.1982], ["Sm", 0.0545, 0.162, 0.591], ["O", 0.0848, 0.1723, 0.9628], ["O", 0.1535, 0.068, 0.463], ["O", 0.8668, 0.7646, 0.5319], ["O", 0.696, 0.2013, 0.092], ["O", 0.3542, 0.107, 0.6945], ["O", 0.8446, 0.3795, 0.8647], ["Ca", 0.7755, 0.166, 0.4975], ["O", 0.7273, 0.9368, 0.8941], ["O", 0.1558, 0.463, 0.871], ["O", 0.2656, 0.8518, 0.3676], ["O", 0.8684, 0.1422, 0.6671], ["O", 0.7156, 0.3426, 0.5919], ["Ca", 0.1187, 0.4376, 0.6832], ["Sm", 0.8042, 0.4342, 0.4417], ["Ca", 0.3287, 0.8375, 0.9862], ["Sm", 0.6105, 0.809, 0.1785], ["O", 0.1916, 0.3062, 0.5447], ["Ca", 0.5338, 0.2337, 0.385], ["Sm", 0.6434, 0.3637, 0.1818], ["O", 0.6296, 0.8577, 0.6509], ["Ca", 0.8721, 0.605, 0.204], ["O", 0.0528, 0.7981, 0.4158], ["Ca", 0.69, 0.2917, 0.9272], ["O", 0.7216, 0.4916, 0.288], ["Ca", 0.5179, 0.2088, 0.6867], ["Sm", 0.1149, 0.0107, 0.0616], ["O", 0.9666, 0.2554, 0.4424], ["Ca", 0.4365, 0.9301, 0.7176], ["O", 0.4403, 0.5545, 0.424], ["Sm", 0.3381, 0.4452, 0.5308], ["O", 0.7431, 0.7321, 0.2847], ["O", 0.7338, 0.9511, 0.1355], ["O", 0.4667, 0.3372, 0.2281], ["O", 0.6958, 0.5764, 0.5221], ["Sm", 0.1319, 0.7652, 0.2519], ["O", 0.9593, 0.7815, 0.1677], ["O", 0.341, 0.2639, 0.9373], ["O", 0.1792, 0.7362, 0.8914], ["Ca", 0.967, 0.0916, 0.8333], ["Sm", 0.8038, 0.5639, 0.9191], ["Ca", 0.139, 0.598, 0.0192], ["O", 0.0491, 0.2677, 0.7463], ["Sm", 0.5959, 0.9506, 0.4653], ["O", 0.1761, 0.5383, 0.5079], ["O", 0.2527, 0.9979, 0.9291], ["Sm", 0.8446, 0.8503, 0.0232]]}, "structure_after_r2scan": {"lattice_angstrom": [[11.809, 0.702, -0.491], [0.702, 12.326, 0.319], [-0.491, 0.319, 11.509]], "sites_fractional": [["O", 0.1029, 0.3321, 0.1981], ["Ca", 0.0252, 0.362, 0.0092], ["Ca", 0.6315, 0.7957, 0.8406], ["Ca", 0.441, 0.775, 0.497], ["O", 0.5708, 0.4302, 0.0169], ["O", 0.7188, 0.6989, 0.0191], ["Sm", 0.156, 0.4547, 0.322], ["Ca", 0.2514, 0.1396, 0.5519], ["Ca", 0.5412, 0.6191, 0.9826], ["Sm", 0.0669, 0.1791, 0.3013], ["O", 0.0472, 0.9424, 0.6574], ["O", 0.5175, 0.6578, 0.173], ["Ca", 0.6438, 0.4832, 0.6296], ["Sm", 0.247, 0.1812, 0.8595], ["O", 0.6138, 0.18, 0.335], ["O", 0.3549, 0.5704, 0.9602], ["O", 0.5276, 0.3312, 0.5258], ["O", 0.6257, 0.1003, 0.6129], ["Ca", 0.3834, 0.5482, 0.1595], ["O", 0.9919, 0.4492, 0.6139], ["Sm", 0.7783, 0.0974, 0.2448], ["Ca", 0.2748, 0.2701, 0.1234], ["O", 0.6188, 0.2041, 0.8445], ["O", 0.8384, 0.749, 0.8197], ["O", 0.451, 0.9517, 0.1103], ["Sm", 0.0125, 0.8002, 0.7702], ["O", 0.3756, 0.4035, 0.7138], ["Sm", 0.7417, 0.7211, 0.6271], ["O", 0.3302, 0.8279, 0.6373], ["Ca", 0.2999, 0.7002, 0.7855], ["O", 0.6624, 0.6089, 0.7678], ["O", 0.9535, 0.9566, 0.915], ["Sm", 0.3425, 0.9644, 0.2675], ["O", 0.206, 0.8927, 0.1402], ["Sm", 0.0228, 0.6259, 0.5275], ["O", 0.4047, 0.062, 0.4336], ["O", 0.1366, 0.7017, 0.6606], ["Ca", 0.7362, 0.0678, 0.7796], ["O", 0.976, 0.5489, 0.0283], ["Sm", 0.1653, 0.8578, 0.5292], ["O", 0.2067, 0.5875, 0.1977], ["Sm", 0.9337, 0.3094, 0.7304], ["Sm", 0.6277, 0.6068, 0.3498], ["O", 0.5366, 0.8515, 0.3506], ["Sm", 0.3989, 0.3969, 0.9107], ["O", 0.9797, 0.5239, 0.3519], ["Ca", 0.8653, 0.8353, 0.3349], ["O", 0.4515, 0.7887, 0.8776], ["O", 0.9584, 0.0919, 0.1879], ["Ca", 0.5578, 0.0929, 0.0003], ["O", 0.793, 0.9937, 0.4241], ["O", 0.2146, 0.115, 0.1944], ["Sm", 0.9365, 0.0621, 0.527], ["O", 0.0542, 0.196, 0.9282], ["O", 0.1149, 0.0511, 0.4556], ["O", 0.9028, 0.7659, 0.5869], ["O", 0.6818, 0.2058, 0.1011], ["O", 0.3624, 0.1139, 0.7219], ["O", 0.8565, 0.3943, 0.8824], ["Ca", 0.6992, 0.2287, 0.5103], ["O", 0.6671, 0.9521, 0.9105], ["O", 0.2063, 0.3834, 0.9429], ["O", 0.2799, 0.825, 0.3759], ["O", 0.88, 0.1404, 0.6868], ["O", 0.7804, 0.3548, 0.6051], ["Ca", 0.1766, 0.3918, 0.6417], ["Sm", 0.8626, 0.4177, 0.4473], ["Ca", 0.3131, 0.8642, 0.9905], ["Sm", 0.5999, 0.8261, 0.1698], ["O", 0.2637, 0.3117, 0.457], ["Ca", 0.4318, 0.2363, 0.3876], ["Sm", 0.5951, 0.3357, 0.2023], ["O", 0.5894, 0.8552, 0.623], ["Ca", 0.8859, 0.6199, 0.1869], ["O", 0.0495, 0.7714, 0.4041], ["Ca", 0.7088, 0.3113, 0.947], ["O", 0.7033, 0.4397, 0.3098], ["Ca", 0.498, 0.2216, 0.6893], ["Sm", 0.0841, 0.0353, 0.0555], ["O", 0.8955, 0.2246, 0.4044], ["Ca", 0.4311, 0.9353, 0.7297], ["O", 0.5007, 0.5922, 0.4964], ["Sm", 0.3849, 0.4644, 0.5276], ["O", 0.7506, 0.7121, 0.2881], ["O", 0.7449, 0.9399, 0.1688], ["O", 0.4031, 0.3688, 0.228], ["O", 0.7543, 0.5765, 0.5156], ["Sm", 0.1434, 0.7603, 0.2439], ["O", 0.9568, 0.7809, 0.1648], ["O", 0.3974, 0.2218, 0.9864], ["O", 0.1641, 0.7478, 0.9045], ["Ca", 0.0432, 0.0612, 0.7919], ["Sm", 0.8205, 0.5821, 0.9034], ["Ca", 0.1557, 0.5836, 0.9931], ["O", 0.1236, 0.2257, 0.6884], ["Sm", 0.5965, 0.9905, 0.4689], ["O", 0.1989, 0.5272, 0.4989], ["O", 0.2149, 0.0147, 0.9078], ["Sm", 0.8361, 0.8641, 0.0131]]}, "run_times": ["r²SCAN and HSE06 on the channel's crystal in our DFT code (4 atoms): 11 s on 16 vCPUs (Intel Xeon).", "melt, quench and vibrations of the glass with PET-MAD, 6 runs (99 atoms): 1,179 to 1,565 s each on 4 vCPUs (AMD EPYC).", "r²SCAN relaxation of the glass in our DFT code, 6 runs (99 atoms): 153 to 1,030 s each on 16 vCPUs (AMD EPYC, Intel Xeon).", "levels of the glass in our DFT code, once with HSE06 and twice with dielectric-dependent PBE0, 6 runs (99 atoms): 249 to 1,017 s each on 16 vCPUs (AMD EPYC, Intel Xeon).", "melt and quench of the insulator on the channel with PET-MAD, 10 runs (285 atoms): 879 to 1,472 s each on 16 vCPUs (AMD EPYC, Intel Xeon).", "r²SCAN relaxation of the stack in our DFT code, 10 runs (375 atoms): 593 to 1,006 s each on 16 vCPUs (AMD EPYC, Intel Xeon)."]}